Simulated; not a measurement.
{"formula": "Rb4GeTcS6", "space_group": "P1", "property": "relaxed structure and formation energy", "method": {"name": "r²SCAN+rVV10", "program": "dft"}, "notes": ["A learned potential took the relaxation's first steps, and DFT finished it. No distortion of lower symmetry was looked for, except any that an order of spins or orbitals brings, so the crystal may be unstable against one.", "The hull is built from a list of measured and predicted phases of these elements, in the same method. Most of those were relaxed by a learned potential and then loosely by DFT, which in a few left the potential's cell as it was.", "In our tests the cohesive energies of 22 transition metals missed by 0.4 eV per atom on average, and a compound carries its elements' errors in proportion.", "The density takes Tc's mass number as 98.", "A label such as Rb1 counts that element's sites, in the structure's order.", "Our list of phases has no other structure of this formula, so none was compared.", "Technetium has no stable isotope, so this crystal is radioactive.", "Its gap is called direct or indirect in the zone of the magnetic cell, which is twice as large as the crystal's primitive cell and folds its bands.", "Without a U, the gap in r²SCAN+rVV10 of a compound with moments on an open d shell can be several times too narrow.", "r²SCAN+rVV10 can choose the wrong magnetic order, or give one to a crystal that really has none."], "structure": {"cell": {"a": 6.781, "b": 7.307, "c": 8.728, "alpha": 71.88, "beta": 69.27, "gamma": 65.15}, "sites": [["Rb", "1a", 0, 0, 0], ["Rb", "1a", 0.1745, 0.3786, 0.2853], ["Rb", "1a", 0.429, 0.731, 0.4538], ["Rb", "1a", 0.7635, 0.628, 0.8194], ["Ge", "1a", 0.7238, 0.1294, 0.4447], ["Tc", "1a", 0.4579, 0.2434, 0.8316], ["S", "1a", 0.2672, 0.5598, 0.87], ["S", "1a", 0.3752, 0.1624, 0.6364], ["S", "1a", 0.4738, 0.0037, 0.0554], ["S", "1a", 0.7095, 0.3686, 0.2214], ["S", "1a", 0.7999, 0.2129, 0.6499], ["S", "1a", 0.9163, 0.8138, 0.4078]], "relaxed_in": "r²SCAN+rVV10", "before_relaxation": {"source": "a calculated one from the Open Quantum Materials Database", "space_group": "P1", "cell": {"a": 6.911, "b": 7.593, "c": 8.922, "alpha": 71.85, "beta": 68.48, "gamma": 64.02}, "sites": [["Rb", "1a", 0, 0, 0], ["Rb", "1a", 0.1682, 0.3854, 0.2755], ["Rb", "1a", 0.4211, 0.7293, 0.445], ["Rb", "1a", 0.7667, 0.629, 0.8165], ["Ge", "1a", 0.7182, 0.126, 0.4433], ["Tc", "1a", 0.4587, 0.2466, 0.827], ["S", "1a", 0.2759, 0.5591, 0.8623], ["S", "1a", 0.3674, 0.1743, 0.64], ["S", "1a", 0.4716, 0.0135, 0.0478], ["S", "1a", 0.7063, 0.3611, 0.2227], ["S", "1a", 0.8, 0.2007, 0.6469], ["S", "1a", 0.9021, 0.8142, 0.4042]]}}, "values": {"formation_energy_eV_per_atom": -1.065, "energy_above_hull_meV_per_atom": 61, "cohesive_energy_eV_per_atom": 3.77, "band_gap_eV": 1.14, "gap_is_direct": true, "least_direct_gap_eV": 1.14, "density_g_per_cm3": 3.25, "volume_Å3_per_atom": 30.02, "magnetic_order": "antiferromagnetic", "kind_of_order_is_decided_in_this_method": true, "net_moment_μB_per_formula_unit": 0.0, "dimensions_of_bonding": 3, "is_polar": true, "nearest_neighbours_Å": {"Ge–S": 2.18, "Tc–S": 2.18, "Rb–S": 3.23}, "neighbours": {"Rb1 and Rb2": "7 S at 3.23 to 3.54 Å", "Rb3 and Rb4": "7 S at 3.34 to 3.90 Å [more S from 4.08 Å]", "Ge": "4 S (2 at 2.18 and 2 at 2.33 Å) [GeS₄, with angles of 83, 112, 114 and 117°]", "Tc": "4 S at 2.18 to 2.27 Å [TcS₄, with angles of 86 to 117°]", "S1 and S3": "1 Tc at 2.18 to 2.19 Å and 5 Rb at 3.29 to 3.46 Å", "S2 and S5": "1 Tc at 2.26 to 2.27 Å, 1 Ge at 2.33 Å (Tc–S–Ge 95°) and 4 Rb at 3.44 to 3.90 Å", "S4 and S6": "1 Ge at 2.18 Å and 5 Rb at 3.23 to 3.47 Å"}, "shortest_distances_of_other_pairs_Å": {"Ge–Tc": 3.39, "Rb–Ge": 3.83, "Rb–Tc": 3.84}, "lowest_mixture_of_other_formulas": [{"formula": "Rb4GeS4", "space_group": "P-43n", "share_of_atoms": 0.438, "formation_energy_eV_per_atom": -1.255, "structure_is_by_analogy": true}, {"formula": "Rb4Tc6S13", "space_group": "C2/c", "share_of_atoms": 0.319, "formation_energy_eV_per_atom": -0.966, "structure_is_from": "the Materials Project"}, {"formula": "Rb2GeS3", "space_group": "C2/m", "share_of_atoms": 0.208, "formation_energy_eV_per_atom": -1.125, "structure_is_from": "the Materials Project"}, {"formula": "Rb2S3", "space_group": "Cmc2_1", "share_of_atoms": 0.035, "formation_energy_eV_per_atom": -0.976, "structure_is_from": "the Materials Project"}], "energy_above_that_mixture_meV_per_atom": 61}, "notes_on_the_results": {"notes": ["Through its 4 S, Ge shares an edge with 1 Tc. Through its 4 S, Tc shares an edge with 1 Ge. That count leaves out Rb.", "The formation energy is relative to bcc Rb, diamond Ge, hcp Tc and orthorhombic S₈."], "on_the_method": {"known_error": "On compounds with a large volume per atom in our tests, it missed measured formation enthalpies by 0.06 eV per atom and volumes by 1.7% on average. Its competing phases and elements may have used any of our builds. Put on one zero, their energies agreed within 0.13 meV per atom in nine of ten, but about one magnetic run in fifty ended in another state."}}, "run_times": {"relaxation_and_ground_state": ["The learned potential PET-MAD, first guess at the structure, which DFT may not use (12 atoms): 12 s on 4 vCPUs (AMD EPYC).", "r²SCAN+rVV10 single point, 17 runs (spin-polarised): from 4 s (12 atoms, 3×3×3 k-mesh, light settings) to 74 s (24 atoms, 60 k-points) on 16 vCPUs, summing to 5.0 min.", "r²SCAN+rVV10 single point (12 atoms, 3×3×3 k-mesh, light settings): 13 s on 4 vCPUs (Intel Xeon).", "r²SCAN+rVV10 relaxation (12 atoms, 36 k-points, spin-polarised, 9 steps): 68 s on 16 vCPUs (Intel Xeon).", "r²SCAN+rVV10 single point with band energies, 3 runs (24 atoms, 60 k-points, spin-polarised): from 2.3 min (bands at 30 k-points) to 3.8 min (bands at 96 k-points) on 16 vCPUs (Intel Xeon), summing to 9.0 min.", "Together these used 4.1 vCPU-hours."]}}